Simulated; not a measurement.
{"formula": "BaTeO3", "space_group": "Pnma", "property": "effective masses", "method": {"name": "r²SCAN without spin–orbit coupling or phonons, as the bare bands' conductivity masses, averaged over each edge's carriers at 300 K", "program": "The DFT code and BoltzTraP2 26.3.1", "known_error": "We have no test on bands as narrow as its holes', whose masses depend strongly on the functional, and whose real carriers often hop as small polarons, while in our tests the electrons' masses of 12 semiconductors were 8% off HSE06's."}, "notes": ["A carrier's mass is the harmonic mean over directions.", "The distance to the next band is the least at one k-point, among the states within 0.1 eV of the edge.", "A density-of-states mass gives the effective density of states at 300 K, and can lie under the conductivity mass where a band isn't parabolic.", "Spin–orbit coupling on its heavy atoms can change the masses markedly.", "The remaining notes are on the crystal's structure and ground state.", "The gap in r²SCAN is typically 20 to 30% too narrow, by our tests."], "structure": {"cell": {"a": 14.916, "b": 6.149, "c": 12.374}, "sites": [["Ba", "4c", 0.0062, 0.25, 0.1382], ["Ba", "4c", 0.1937, 0.25, 0.8567], ["Ba", "4c", 0.485, 0.25, 0.8722], ["Te", "4c", 0.1612, 0.25, 0.3865], ["Te", "4c", 0.3147, 0.25, 0.1508], ["Te", "4c", 0.361, 0.25, 0.5958], ["O", "4c", 0.0417, 0.25, 0.4248], ["O", "4c", 0.3433, 0.25, 0.0043], ["O", "4c", 0.4761, 0.25, 0.6543], ["O", "8d", 0.1171, 0.52, -0.0007], ["O", "8d", 0.1168, 0.5238, 0.7112], ["O", "8d", 0.1566, 0.0185, 0.2884]], "relaxed_in": "r²SCAN", "starting_structure": "a measured one from the Crystallography Open Database"}, "values": {"electron_mass_mₑ": 1.7, "electron_masses_by_direction_mₑ": {"along b": 1.3, "along c": 1.4, "along a": 4.2}, "electron_density_of_states_mass_mₑ": 1.8, "effective_density_of_conduction_states_at_300_K_per_cm3": 6.1e+19, "conduction_bottom_at": "Γ", "distance_to_the_next_conduction_band_eV": 0.0, "hole_mass_mₑ": 12, "hole_masses_by_direction_mₑ": {"along b": 6.7, "along a": 16, "along c": 22}, "hole_density_of_states_mass_mₑ": 8.7, "effective_density_of_valence_states_at_300_K_per_cm3": 6.4e+20, "valence_top_at": "Γ", "distance_to_the_next_valence_band_eV": 0.0}, "ground_state": {"method": "r²SCAN", "program": "dft", "energy_above_hull_meV_per_atom": 0, "magnetic_order": "none"}, "run_times": {"this_property": ["r²SCAN single point with band energies, 6 runs (60 atoms, 8 k-points): from 24 s (bands at 18 k-points) to 5.4 min (bands at 320 k-points) on 16 vCPUs (AMD EPYC), summing to 15 min.", "BoltzTraP2, band interpolation and Boltzmann transport (60 atoms, 14 bands, 333 irreducible k-points): 8 s on 4 vCPUs (AMD EPYC).", "Together these used 4.1 vCPU-hours."]}}